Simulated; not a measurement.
{"formula": "Ba3AuSn3", "space_group": "C2/m", "property": "plasma frequency and Fermi velocity", "method": {"name": "r²SCAN", "program": "The DFT code and BoltzTraP2 26.3.1", "known_error": "In our tests on 28 metals, its plasma frequencies missed the measured ones by 13% in the median and were mostly too high, most of all in the magnets Fe and FeSn, at 1.7 and 2.6 times the measured."}, "notes": ["BoltzTraP2 interpolated the bands from 314 irreducible k-points. The sums over the Fermi surface are at 300 K, without spin–orbit coupling. The plasma frequency is Drude's, unscreened. All electrons are taken to have one mean free path λ, which isn't calculated. Correlations that make electrons heavier are left out."], "structure": {"cell": {"a": 12.702, "b": 5.028, "c": 16.863, "beta": 109.86}, "sites": [["Ba", "4i", 0.0402, 0, 0.2723], ["Ba", "4i", 0.1739, 0, 0.5793], ["Ba", "4i", 0.3134, 0, 0.8952], ["Au", "4i", 0.4137, 0, 0.1288], ["Sn", "4i", 0.0654, 0, 0.9464], ["Sn", "4i", 0.3343, 0, 0.2695], ["Sn", "4i", 0.4637, 0, 0.575]], "relaxed_in": "r²SCAN", "starting_structure": "a calculated one from the Alexandria database"}, "values": {"plasma_frequency_eV": 1.8, "rms_fermi_velocity_1e5_m_per_s": 3.37, "resistivity_times_mean_free_path_1e-16_ohm_m2": 55.9, "lowest_plasma_frequency_eV": 0.8, "highest_plasma_frequency_eV": 2.64, "resistivity_times_mean_free_path_along_best_axis_1e-16_ohm_m2": 29.7, "resistivity_times_mean_free_path_along_worst_axis_1e-16_ohm_m2": 225}, "ground_state": {"method": "r²SCAN", "program": "dft", "energy_above_hull_meV_per_atom": 29, "magnetic_order": "none"}, "notes_on_the_results": {"notes": ["The plasma frequency is 2.64 eV along b, 1.45 at 6° from a and 0.80 at 6° from the normal to the ab plane, with a root mean square of 1.80. On their own k-mesh, these sums have 0.39 states per eV and atom at the Fermi level.", "The resistivity times λ is 29.7 × 10⁻¹⁶ Ω m² along b, 64.0 at 4° from a and 225 at 4° from the normal to the ab plane, with a harmonic mean of 55.9."]}, "run_times": {"this_property": ["r²SCAN single point with band energies, 5 runs (14 atoms, 108 k-points): from 10 s (bands at 43 k-points) to 54 s (bands at 314 k-points) on 16 vCPUs (AMD EPYC), summing to 2.8 min.", "BoltzTraP2, band interpolation and Boltzmann transport, 3 runs (14 atoms, 6 bands): from 3 s (43 irreducible k-points) to 3 s (314 irreducible k-points) on 4 vCPUs (AMD EPYC), summing to 9 s.", "Together these used 46 vCPU-minutes."]}}